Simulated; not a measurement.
{"formula": "YCo4Sn4Ge2", "space_group": "I-42m", "property": "electric field gradients and quadrupole couplings", "method": {"name": "r²SCAN", "program": "dft", "known_error": "In our tests on 74 crystals, none a known magnet or with a U, 83 quadrupole couplings lay typically 10% from the measured ones, but small ones can be far off, and in four salts with nearly degenerate d orbitals Fe's Mössbauer splittings were mostly 1.6 to 3 times too large."}, "notes": ["The gradients are for atoms at rest. Vzz is the tensor's principal value of largest size. A coupling is the size of eQVzz/h, for the isotope's tabulated quadrupole moment Q (Stone, IAEA, INDC(NDS)-0833, 2021).", "Spin–orbit coupling is left out, which can move the gradients at and beside Sn. In our tests it moved some heavy elements' by next to nothing, and Bi's in Bi₂Se₃ by over half.", "The gradients are those of the magnetic state, whose order, uneven filling of the orbitals or slight distortion can give a site a gradient or an asymmetry that the structure's symmetry forbids. Where it makes a site's atoms differ, the largest is given. An NQR line leaves out the hyperfine field of that order, which would split it.", "The remaining notes are on the crystal's structure and ground state.", "r²SCAN puts the magnetic metals Cr, Fe and Co too low in energy beside many of their compounds, so one that has been made can seem unstable, most of all where that element is among its competing phases. r²SCAN puts grey tin, the reference for Sn, about 0.1 eV per atom too far below white tin, the metal (against the real difference in Mehl et al., arXiv:2010.07168). So a metal's formation energy can be about 0.1 eV too high for each Sn atom, as our fit to measured intermetallics also finds, with a wide scatter. That changes its energy above the hull only where elemental Sn is a competing phase."], "caution": "Some of these results are doubtful; see the notes after them.", "structure": {"cell": {"a": 6.352, "c": 9.475}, "sites": [["Y", "2a", 0, 0, 0], ["Co", "8i", 0.1805, 0.1805, 0.4307], ["Sn", "8i", 0.1771, 0.1771, 0.7055], ["Ge", "4c", 0, 0.5, 0]], "relaxed_in": "r²SCAN", "starting_structure": "a calculated one from the Open Quantum Materials Database"}, "values": {"sites": {"Y": {"Vzz_1e21_V_per_m2": 9.62, "asymmetry": 0.0}, "Co": {"Vzz_1e21_V_per_m2": -3.54, "asymmetry": 0.16, "Vzz_axis": "at right angles to c", "isotope": "59Co", "quadrupole_coupling_size_MHz": 35.9, "highest_NQR_line_MHz": 7.68}, "Sn": {"Vzz_1e21_V_per_m2": -23.3, "asymmetry": 0.36}, "Ge": {"Vzz_1e21_V_per_m2": 16.2, "asymmetry": 0.21, "isotope": "73Ge", "quadrupole_coupling_size_MHz": 76.7, "highest_NQR_line_MHz": 12.7}}}, "ground_state": {"method": "r²SCAN", "program": "dft", "energy_above_hull_meV_per_atom": 90, "magnetic_order": "ferromagnetic"}, "notes_on_the_results": {"notes": ["By Löwdin's projections, Co's d orbitals hold 8.07 electrons, and dxy + dx²−y² − (dxz + dyz)/2 − dz² is −0.13, with z along the axis of Vzz. These counts move charge from anions to cations, so they compare only between sites with like neighbours, and to about 0.03 electron. A positive imbalance makes Vzz more positive, but uneven p orbitals, which aren't counted, often outweigh it.", "At Y, Sn and Ge, a coarser mesh of k-points may change the gradient by up to a quarter, or by 0.04 × 10²¹ V/m² where it is small.", "The remaining notes are on the crystal's structure and ground state.", "DFT often gives a metal weak moments that the real one lacks, so this one's may not be real."]}, "run_times": {"this_property": ["r²SCAN single point with electric field gradients, 2 runs (11 atoms, spin-polarised): 53 s (8×8×8 k-mesh) and 86 s (10×10×10 k-mesh) on 16 vCPUs (AMD EPYC).", "r²SCAN single point (11 atoms, 8×8×8 k-mesh, spin-polarised): 65 s on 16 vCPUs (AMD EPYC).", "Together these used 54 vCPU-minutes."]}}